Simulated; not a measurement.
{"formula": "Yb4Mg4Fe3H22", "space_group": "P-43m", "property": "orbital make-up of the electronic states", "method": {"name": "r²SCAN, with Löwdin's projections of the states", "program": "our DFT code", "known_error": "In our tests on 61 crystals, our DFT code and VASP agreed within 0.05 eV on a centre and 1 point on a share nine times in ten, but another choice of orbitals often changes a share by 10 to 60% of itself, and typically moves a centre by 0.1 eV, or by 0.3 for an early metal's d and 0.7 for a metal's p."}, "notes": ["Our DFT code projects the states on free atoms' orbitals, made orthogonal by Löwdin's method, and our own script averages over energy, so counts and shares are approximate.", "A shell's centre is the mean energy of the middle 80% of its filled states, over all its element's atoms, and its marks are the means around their 10% and 90% points. Its count includes its share of the bonds, so a formally empty shell has one too.", "Energies are from the Fermi level, and states are counted down to −12 eV, or −17 for Yb 5d. A shell may have gaps between its marks, so its centre is a mean and needn't be a level. Weight in a distant band can pull a mark far out, and the centre too.", "Densities of states are of both spins, and are converged to about 5%, except beside narrow peaks and in dips. Those at the Fermi level are averaged over about 0.1 eV, so beside a steep edge they take in its tail.", "Most metals' empty p shells aren't projected on, so their neighbours' counts and shares take in part of that weight.", "The d shell of Yb is wide enough to take in part of the neighbours' states, so its weight in the filled states and at the Fermi level can be too high.", "These states are calculated without spin–orbit coupling, which would split Yb 4f.", "The remaining notes are on the crystal's structure and ground state.", "r²SCAN binds trivalent Yb too weakly, by about 0.6 eV for each Yb atom beyond its usual error, and divalent YbCl₂ by 0.4, in our tests against measurement."], "caution": "Some of these results are doubtful; see the notes after them.", "values": {"filled_shells": {"Yb 5d": {"electrons_per_atom": 1.8, "centre_eV": -5.6, "lower_mark_eV": -8.2, "upper_mark_eV": -2.6}, "Yb 4f": {"electrons_per_atom": 13.8, "centre_eV": -0.17, "lower_mark_eV": -0.2, "upper_mark_eV": -0.1}, "Fe 3d": {"electrons_per_atom": 7.2, "centre_eV": -2.83, "lower_mark_eV": -5.8, "upper_mark_eV": -2.2}, "H 1s": {"electrons_per_atom": 1.2, "centre_eV": -5.84, "lower_mark_eV": -8.6, "upper_mark_eV": -4.3}}, "states_at_the_fermi_level_per_eV_per_atom": 0.16, "mean_states_per_eV_per_atom_in_ranges_from_the_fermi_level": {"−1.5 to 0 eV": 1.13, "−0.3 to 0 eV": 5.64, "0 to 0.3 eV": 0.068, "0 to 1.5 eV": 0.14}, "shares_at_the_fermi_level_percent": {"Yb 4f": 97, "Fe 3d": 2, "Yb 5d": 1}, "states_at_the_fermi_level_per_eV_per_atom_of_its_element": {"Yb 5d": 0.009, "Yb 4f": 1.29, "Fe 3d": 0.027, "H 1s": 0.001}}, "structure": {"cell": {"a": 6.573}, "sites": [["Yb", "4e", 0.2078, 0.2078, 0.2078], ["Mg", "4e", 0.712, 0.712, 0.712], ["Fe", "3c", 0, 0.5, 0.5], ["H", "4e", 0.8745, 0.8745, 0.8745], ["H", "6g", 0.2382, 0.5, 0.5], ["H", "12h", 0.2597, 0.5, 0]], "relaxed_in": "r²SCAN", "starting_structure": "a calculated one from the Materials Project"}, "ground_state": {"method": "r²SCAN", "program": "our DFT code", "energy_above_hull_meV_per_atom": 0, "magnetic_order": "none"}, "notes_on_the_results": {"notes": ["Averaged over about 0.1 eV, the curve that gives the ranges' means has 1.073 at its own Fermi level, so the figures at the Fermi level depend much on how the states are smeared and sampled.", "Within 1.5 eV of the Fermi level the density of states, per eV and atom and averaged over about 0.1 eV, is highest (8.15) at −0.15 eV. It stays above half of that from −0.28 to −0.08 eV. Unaveraged, it is under 0.002, as in a gap or a very light band, from about −2.07 to −0.33 eV.", "The remaining notes are on the crystal's structure and ground state.", "r²SCAN puts ytterbium's filled 4f states too high, which often closes a gap. In that functional the crystal's electrons nearly fill whole bands, so the real one may well be a semiconductor.", "Spin–orbit coupling takes the ground state's density of states at the Fermi level from 0.16 to 2.80 per eV per atom. So large a change may come from a sharp peak, and is then unreliable."]}, "run_times": {"this_property": ["Our DFT code, r²SCAN single point with density of states (33 atoms, 6×6×6 k-mesh, 10×10×10 k-mesh for the density of states): 33 s on 16 vCPUs (AMD EPYC)."]}}